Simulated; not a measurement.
{"material": "amorphous Si₂₃As₁₇Te₆₀", "family": "selector and phase-change alloys", "design": {"base": "Te", "second": "Si", "second_percent": 23, "third": "As", "third_percent": 17, "fourth": null, "fourth_percent": 0}, "nominal_atomic_percent": {"As": 17.0, "Si": 23.0, "Te": 60.0}, "method": "One cell of this glass, which learned potentials quenched from the melt and DFT then relaxed. One cell's values scatter about the glass's. The melts were cooled under a load, which was chosen to bring six trial glasses near their measured densities. So fast a quench leaves more disorder than a real glass has, and the composition may really crystallise or unmix. The cells were relaxed in r²SCAN+rVV10 at one k-point, without spin, first by VASP and then more tightly by our DFT code, which moved this cell's atoms by up to 1.22 Å. The density, the neighbours, the spectrum and HSE06's levels are our DFT code's, of the cells as it left them. The moduli, the formation energy and any dielectric constant are VASP's, of the cells as VASP had left them. A cell counts as relaxed if no force is over 0.15 eV/Å. A learned potential proposes how the ions follow a strain or a field, and directions in which it slides are pinned. That can leave one cell's modulus a fifth too high. The moduli are Voigt's averages, an upper bound. Neighbours are counted within 0.4 Å of the sum of their covalent radii but not across four-membered rings, and their means are over the atoms. The mean bond length averages each kind of bond's median. The formation energy is from the elements' crystals and molecules, whose runs had their own cutoff and k-meshes, with no correction. The electrons' responses are plain r²SCAN's. The spectrum is our DFT code's, of independent electrons on a 2×2×2 mesh, with the empty bands raised by HSE06's shift. Tauc's line is fitted where α is 100,000 to 400,000 per cm. The index is at 1550 nm, from that spectrum alone. The index leaves out the defects' absorption, below the Tauc gap or under 0.25 eV in r²SCAN. From that cut up to the foot of the range of Tauc's fit, or to 0.2 eV above the cut if that is higher, ε₂ is capped by a curve of Tauc's form, (1 − cut/E)², which is scaled to meet the spectrum there, so that ε₂ falls to zero with no step. That shape is a choice. The cut, and the share of ε₂ that the cap keeps, are the whole glass's. A nearly gapless cell's index can be a fifth from the others'. In plain r²SCAN this cell's gap is 0.56 eV at Γ, but 0.40 eV on the spectrum's mesh, so a gap at Γ overstates its band gap.", "check_against_measurements": {"summary": "Against measurements on chalcogenide films and glasses, this method's mean error, and its root-mean-square error in a change, were: density 3% low and 4% (32 cases, and 1 with no value); Young's modulus 14% low and 20% (32 cases); index 7% high and 11% (18 cases); dielectric constant κ 4% high and 24% (8 cases, and 2 with no value); Tauc gap 22% low and 29% (27 cases). Over amorphous materials of all sorts, they were 1% high and 2% for 50 bond lengths, and 1% high and 13% for 53 coordination numbers. Between like materials the Tauc gap did no better than predicting no change. There were too few cases to judge dielectric constant κ. No formation energy or thermal conductivity was compared. The check didn't have the cap on the spectrum, or our DFT code's relaxation, spectra and levels, so the errors with those are untested.", "properties": {"density": {"bar": "met", "least_change_taken_as_resolved": "10%"}, "Young's modulus": {"bar": "missed, with an error in a change of 20%, against a bar of 13% and 44% for predicting no change", "least_change_taken_as_resolved": "22%"}, "refractive index": {"bar": "missed, with an error in a change of 11%, against a bar of 3.5% and 22% for predicting no change", "least_change_taken_as_resolved": "13%"}, "mean bond length": {"bar": "missed, with an error in a change of 2.7% among films, against a bar of 2% and 22% for predicting no change", "least_change_taken_as_resolved": "4%"}, "mean coordination number": {"bar": "missed, with an error in a change of 13% (15% among films), against a bar of 10% and 69% for predicting no change", "least_change_taken_as_resolved": "17%"}}, "failed": {"Tauc gap, between like materials": "an error in a change of 29%, against a bar of 9% and 24% for predicting no change"}}, "atoms_in_the_cell": {"As": 18, "Si": 24, "Te": 62}, "density_g_per_cm3": 4.637, "youngs_modulus_gpa": null, "mean_coordination": 2.635, "mean_bond_length_angstrom": 2.556, "formation_energy_ev_per_atom": 0.043, "refractive_index": 3.19, "tauc_gap_ev": 1.075, "bulk_modulus_gpa": null, "shear_modulus_gpa": null, "hse06_gap_between_levels_at_gamma_ev": 0.832, "failures": ["It gave no response to a field. As VASP had left it, its gap in r²SCAN is under 0.25 eV, which is too narrow for a finite field."], "structure_from_the_learned_potential": {"cubic_cell_side_angstrom": 15.129, "positions_angstrom": {"As": [[4.805, 5.387, 13.812], [12.772, 0.962, 12.59], [6.266, 9.409, 11.472], [11.891, 2.812, 14.029], [3.613, 0.798, 13.657], [9.353, 6.283, 3.632], [8.52, 10.365, 12.011], [0.665, 7.051, 0.722], [11.632, 4.318, 12.112], [10.337, 6.126, 13.252], [10.213, 11.693, 7.893], [2.98, 4.61, 6.891], [11.738, 6.926, 0.061], [15.033, 7.213, 6.258], [2.579, 13.68, 13.943], [1.694, 13.33, 11.627], [13.92, 13.844, 0.237], [14.059, 0.364, 4.941]], "Si": [[6.821, 12.29, 9.228], [11.919, 12.495, 6.351], [0.708, 4.999, 6.06], [6.24, 7.749, 1.262], [3.679, 0.923, 0.896], [6.138, 13.678, 0.368], [8.004, 10.652, 14.33], [8.164, 13.644, 1.477], [1.287, 5.274, 2.205], [10.377, 0.203, 10.187], [8.834, 5.208, 5.778], [9.503, 3.249, 12.05], [0.652, 15.003, 14.444], [0.187, 11.67, 12.521], [1.209, 7.904, 4.4], [13.022, 8.513, 11.916], [2.322, 3.673, 0.85], [9.793, 2.584, 4.154], [13.913, 6.165, 14.629], [0.212, 1.335, 6.7], [4.756, 6.165, 11.536], [2.793, 15.067, 7.729], [4.633, 13.076, 9.192], [10.539, 8.332, 6.274]], "Te": [[6.697, 5.634, 2.343], [3.753, 7.065, 7.329], [5.966, 9.815, 2.856], [13.122, 12.69, 13.163], [11.82, 6.903, 4.756], [14.351, 3.542, 7.51], [11.434, 13.048, 9.915], [8.461, 4.395, 14.044], [4.524, 14.166, 2.239], [1.385, 7.995, 8.337], [7.255, 2.23, 4.093], [8.106, 13.339, 7.313], [6.6, 4.086, 6.089], [10.695, 0.374, 3.44], [5.563, 11.363, 14.644], [3.079, 6.391, 3.584], [2.217, 3.903, 9.32], [9.72, 12.363, 15.063], [6.519, 8.598, 5.231], [3.186, 10.542, 2.639], [14.582, 6.564, 12.244], [7.157, 6.977, 11.38], [3.787, 12.948, 6.82], [2.308, 10.038, 5.165], [14.486, 10.204, 10.644], [4.86, 4.05, 10.13], [1.173, 10.367, 14.428], [9.276, 10.202, 4.994], [8.942, 0.928, 1.271], [3.042, 7.889, 11.273], [10.528, 4.271, 2.424], [7.665, 12.902, 3.742], [14.254, 11.885, 7.133], [6.167, 0.347, 13.711], [11.932, 15.068, 6.444], [0.267, 1.347, 12.463], [0.149, 13.141, 4.903], [4.613, 3.095, 1.723], [15.079, 11.794, 1.403], [7.725, 12.804, 11.504], [12.137, 9.315, 14.165], [4.395, 0.428, 9.625], [14.869, 4.148, 3.862], [10.558, 3.46, 6.353], [14.012, 3.75, 0.109], [9.603, 0.729, 12.586], [6.519, 9.841, 8.854], [4.398, 7.848, 14.668], [8.509, 3.643, 9.813], [8.436, 0.912, 8.74], [12.39, 1.749, 10.085], [8.505, 8.481, 0.394], [11.701, 11.484, 4.101], [2.311, 4.502, 13.626], [8.742, 7.014, 7.522], [3.413, 11.525, 10.783], [14.605, 8.4, 2.617], [2.529, 1.463, 5.714], [0.486, 15.069, 8.744], [11.067, 7.921, 10.389], [1.196, 1.291, 1.451], [12.174, 9.183, 8.078]]}}, "structure_relaxed_by_dft": {"cubic_cell_side_angstrom": 15.265, "positions_angstrom": {"As": [[4.9, 5.412, 13.951], [12.938, 1.001, 12.626], [6.459, 9.483, 11.473], [12.015, 2.76, 14.209], [3.673, 0.865, 13.652], [9.669, 6.221, 3.775], [8.697, 10.426, 12.046], [0.727, 7.068, 0.645], [11.79, 4.292, 12.315], [10.55, 6.193, 13.402], [10.31, 11.807, 8.081], [3.013, 4.776, 6.899], [11.972, 6.971, 0.06], [15.203, 7.395, 6.104], [2.583, 13.916, 13.965], [1.703, 13.5, 11.647], [14.043, 14.098, 0.127], [13.971, 0.533, 5.062]], "Si": [[6.89, 12.41, 9.261], [11.954, 12.603, 6.482], [0.741, 5.155, 6.091], [6.428, 7.827, 1.261], [3.777, 1.0, 0.754], [6.049, 13.631, 0.225], [8.097, 10.669, 14.36], [8.04, 13.559, 1.4], [1.326, 5.329, 2.189], [10.465, 0.269, 10.29], [9.052, 5.205, 5.901], [9.627, 3.235, 12.244], [0.661, 15.257, 14.476], [0.254, 11.834, 12.632], [1.228, 8.094, 4.224], [13.29, 8.587, 12.063], [2.395, 3.737, 0.831], [9.704, 2.437, 4.344], [14.11, 6.168, 14.716], [0.07, 1.525, 6.786], [4.964, 6.16, 11.664], [2.715, 0.003, 7.794], [4.685, 13.221, 9.238], [10.895, 8.242, 6.481]], "Te": [[6.761, 5.836, 2.609], [3.758, 7.209, 7.845], [6.069, 9.613, 3.207], [13.3, 12.827, 13.24], [12.106, 6.755, 4.936], [14.475, 3.797, 7.601], [11.572, 13.267, 9.969], [8.649, 4.536, 14.196], [4.35, 14.204, 1.999], [1.249, 8.395, 8.096], [7.151, 2.31, 4.3], [8.277, 13.434, 7.374], [6.728, 4.287, 6.222], [10.42, 0.111, 3.742], [5.62, 11.288, 14.641], [3.121, 6.54, 3.527], [2.291, 3.988, 9.324], [9.72, 12.454, 15.15], [5.276, 8.467, 5.704], [3.454, 10.681, 2.507], [14.774, 6.571, 12.32], [7.35, 7.041, 11.482], [3.654, 13.092, 6.927], [2.221, 10.332, 4.888], [14.741, 10.28, 10.807], [4.945, 4.091, 10.181], [1.241, 10.627, 14.623], [9.51, 10.027, 5.312], [8.718, 0.714, 1.492], [3.3, 7.893, 11.243], [10.556, 4.054, 2.588], [7.473, 12.471, 3.548], [14.328, 12.082, 7.17], [6.169, 0.203, 13.732], [11.914, 15.192, 6.574], [0.255, 1.512, 12.523], [15.121, 13.423, 4.896], [4.725, 3.151, 1.625], [15.199, 12.093, 1.35], [7.831, 12.857, 11.551], [12.373, 9.368, 14.308], [4.37, 0.431, 9.668], [15.092, 4.212, 3.9], [10.619, 3.298, 6.486], [14.12, 3.773, 0.139], [9.742, 0.714, 12.721], [6.74, 9.941, 8.879], [4.584, 7.904, 14.76], [8.549, 3.606, 10.021], [8.452, 0.943, 8.909], [12.468, 1.856, 10.17], [8.679, 8.587, 0.413], [11.577, 11.516, 4.238], [2.405, 4.596, 13.731], [9.028, 6.997, 7.661], [3.493, 11.725, 10.923], [14.75, 8.497, 2.432], [2.425, 1.598, 5.828], [0.404, 0.084, 8.804], [11.345, 8.02, 10.51], [1.299, 1.371, 1.379], [12.473, 9.255, 8.243]]}}, "structure_as_vasp_had_left_it": {"cubic_cell_side_angstrom": 15.269, "positions_angstrom": {"As": [[4.845, 5.394, 13.913], [12.893, 0.957, 12.701], [6.447, 9.5, 11.517], [11.998, 2.755, 14.263], [3.61, 0.79, 13.698], [9.611, 6.364, 3.68], [8.71, 10.432, 12.092], [0.698, 7.085, 0.716], [11.796, 4.268, 12.352], [10.532, 6.171, 13.416], [10.272, 11.847, 8.025], [3.024, 4.732, 6.94], [11.932, 6.975, 0.082], [15.176, 7.322, 6.233], [2.544, 13.835, 14.049], [1.676, 13.447, 11.717], [14.005, 14.002, 0.183], [14.103, 0.448, 5.052]], "Si": [[6.899, 12.432, 9.337], [11.96, 12.652, 6.463], [0.744, 5.101, 6.126], [6.346, 7.782, 1.197], [3.717, 0.949, 0.792], [6.146, 13.716, 0.304], [8.124, 10.677, 14.408], [8.156, 13.671, 1.471], [1.296, 5.299, 2.213], [10.459, 0.259, 10.29], [8.996, 5.293, 5.767], [9.628, 3.229, 12.248], [0.615, 15.174, 14.549], [0.196, 11.771, 12.639], [1.235, 8.01, 4.376], [13.208, 8.565, 12.045], [2.329, 3.702, 0.829], [9.828, 2.556, 4.211], [14.083, 6.191, 14.764], [0.14, 1.443, 6.805], [4.935, 6.168, 11.63], [2.744, 15.208, 7.854], [4.69, 13.2, 9.343], [10.644, 8.406, 6.405]], "Te": [[6.754, 5.723, 2.406], [3.73, 7.2, 7.463], [6.047, 9.857, 2.85], [13.258, 12.794, 13.258], [11.974, 6.962, 4.903], [14.492, 3.692, 7.607], [11.544, 13.258, 9.956], [8.604, 4.519, 14.181], [4.471, 14.261, 2.108], [1.293, 8.213, 8.269], [7.288, 2.184, 4.109], [8.207, 13.505, 7.425], [6.648, 4.331, 5.766], [10.715, 0.31, 3.559], [5.673, 11.354, 14.753], [3.093, 6.462, 3.581], [2.306, 3.945, 9.369], [9.783, 12.382, 0.028], [6.387, 8.695, 5.247], [3.285, 10.699, 2.603], [14.744, 6.59, 12.361], [7.33, 7.052, 11.528], [3.711, 13.034, 7.016], [2.349, 10.169, 5.096], [14.632, 10.273, 10.777], [4.969, 4.1, 10.162], [1.181, 10.525, 14.613], [9.359, 10.274, 5.148], [9.002, 0.786, 1.318], [3.308, 7.948, 11.263], [10.631, 4.241, 2.51], [7.595, 12.937, 3.745], [14.299, 12.086, 7.264], [6.136, 0.227, 13.752], [11.996, 15.251, 6.55], [0.219, 1.422, 12.59], [15.212, 13.313, 4.979], [4.659, 3.113, 1.617], [15.111, 11.922, 1.369], [7.85, 12.867, 11.624], [12.309, 9.363, 14.299], [4.352, 0.405, 9.762], [15.064, 4.197, 3.93], [10.543, 3.414, 6.433], [14.124, 3.78, 0.16], [9.703, 0.705, 12.712], [6.719, 9.971, 8.919], [4.469, 7.868, 14.759], [8.62, 3.655, 10.011], [8.469, 0.978, 8.889], [12.492, 1.812, 10.229], [8.623, 8.52, 0.366], [11.7, 11.58, 4.223], [2.353, 4.546, 13.721], [8.831, 7.028, 7.585], [3.487, 11.686, 11.011], [14.755, 8.459, 2.577], [2.494, 1.489, 5.859], [0.429, 0.035, 8.852], [11.273, 7.959, 10.478], [1.244, 1.322, 1.429], [12.296, 9.291, 8.191]]}}, "notes_on_the_results": {"why_null": "Values of youngs_modulus_gpa, bulk_modulus_gpa and shear_modulus_gpa that aren't known to be sound are left out."}, "run_times": ["melt and quench on a learned NEP in LAMMPS, and an anneal on PET-MAD-S 1.6, 6 runs (96 to 104 atoms): 950 to 1,128 s each on 4 vCPUs (AMD EPYC).", "r²SCAN+rVV10 relaxation in our DFT code, 6 runs (96 to 104 atoms): 151 to 670 s each on 8 vCPUs (Intel Xeon).", "r²SCAN optical spectrum and HSE06 levels in our DFT code, 6 runs (96 to 104 atoms): 128 to 461 s each on 16 vCPUs (AMD EPYC, Intel Xeon)."]}